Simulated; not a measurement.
{"property": "binding of a point defect to a dislocation", "host": "ZnTe", "host_structure": "zinc-blende", "dislocation": "perfect screw dislocation", "burgers_vector": "1/2⟨110⟩, 4.32 Å long", "line": "⟨110⟩", "form": "another bonding, which relaxed from the start 'glide set, reconstructed with a double period'", "defect": "In in place of Zn", "series": ["Substitutes for Zn, and its vacancy, at the perfect screw dislocation (glide set) in ZnTe, by defect", "In in place of Zn at the dislocations of ZnTe, by dislocation"], "definition": "The defect's energy in the perfect crystal less that at its best place found at the core, each over the same cell without it, so that a positive value means attraction. The defect is defined by the atoms added and removed, and may take any shape. The main value has the Fermi level at the middle of each method's own gap, and on each side the charge that HSE06 makes stable there, among those found. The cores' own bands keep their filling.", "cell": "A periodic cell of 576 atoms, 17.3 Å long along the line, has two straight dislocations of opposite sign. Each lies 21 Å from the nearest other, and the cell was strained to cancel its mean stress, except along the line. They were begun undissociated, and the cell is too small for widely split partials. One dislocation takes the defect.", "method": "Plane-wave PAW DFT in our DFT code, at 0 K, with no vibrations or spin–orbit coupling. Every run has a cutoff of 330 eV (the middle of its fade, and below the program's default for many elements), with our DFT code's larger frozen core for Te, and Gaussian smearing of 0.01 eV. r²SCAN relaxed the structures, at its own lattice. The values in HSE06 and a dielectric-dependent r²SCAN hybrid (12.7% exact exchange, which is 1/ε∞ in r²SCAN) are single points on those. Each supercell's energy follows our DFT code's search for lower electronic states, magnetic ones included. The reference is a perfect supercell of 576 atoms with the same length along the line. Forces are under 0.02 eV/Å, at the k-point (¼, ¼, ¼). Charged cells have Kumagai and Oba's correction, with r²SCAN's static permittivity (a mean of 10.5), and the two cells are aligned by the potential at the atoms farthest from the cores. A charge counts only where our own test finds its carriers bound to the defect, and not spread through the cell or along a core. A carrier that only a hybrid's own relaxation would trap is missed.", "search": "At the core the learned potential PET-MAD made 56 relaxations, from unlike sites and from random leaps. At each charge of the main search another learned potential relaxed 36 starts. DFT relaxed 20 structures: the lowest of those and some sites picked for their strain or bonding, and at other charges its own lowest and some with a bond opened. The perfect crystal was searched likewise, with 9 in DFT.", "known_errors": "This kind of calculation missed its small check against measurements. In Si, r²SCAN binds neutral O 44% and neutral B 90% more strongly than measured, and neutral Au 53% more weakly, though measurements average over sites. A weaker check of sites, mostly against images of nitride alloys, passed with 9 of 10: in eight cases in GaN, AlN and diamond (four from one experiment) r²SCAN puts the solute on the observed side of the core, as its size alone would, and in GaN it picks the dislocation that gathers more Al, but not the one that gathers more Mg. Binding energies in other hosts, and the charge levels, are unchecked. In 15 repeats, a cell with 1.8 times the atoms changed r²SCAN's binding by 0.025 eV (3%) on average, and by up to 0.08 eV (20%) for a charged dopant in GaAs. In 5, a longer line changed it by 0.016 eV (1%) on average. In 29 random cases, two searches from different seeds, one twice as wide and neither with exchanges of atoms, gave main values within 0.05 eV in 25. For a vacancy and an interstitial in SiC they differed by 0.6 and 0.7 eV (19 and 66%). In 6 cases the energy at some charge differed by over 0.1 eV, so the other charges and the levels are less sure. On 67 bindings in 14 semiconductors, r²SCAN in VASP differed by 0.024 eV (2%) on average, and at most by 0.18 eV (43%), for Cu in InP. That leaves out five in which VASP ended in another spin state, and those in which it gave no value. In 58 tests of r²SCAN, PBEsol and RPBE on small cells, these settings gave forces within 0.5% of those at 600 eV with the default cores.", "charge": {"at_the_core": 1, "in_the_perfect_crystal": 1}, "binding_energy_eV": {"r²SCAN": 0.28, "HSE06": 0.27, "dielectric-dependent r²SCAN hybrid": 0.28}, "agreement": "All find attraction. They span 0.01 eV, or 4% of their mean size.", "by_charge": {"+1": {"r²SCAN at the core": "4 Te at 2.79–2.92 Å, 0.0 μB", "r²SCAN in the perfect crystal": "4 Te at 2.80 Å, 0.0 μB", "binding_eV": {"r²SCAN": 0.28, "HSE06": 0.27}}, "0": {"r²SCAN at the core": "4 Te + 1 Zn at 2.78–3.27 Å, 1.0 μB", "r²SCAN in the perfect crystal": "4 Te at 2.92–2.93 Å, 1.0 μB", "binding_eV": {"r²SCAN": 0.96}}, "−1": {"r²SCAN at the core": "1 Zn + 3 Te at 2.55–3.06 Å, 0.0 μB", "r²SCAN in the perfect crystal": "6 Te + 3 Zn at 2.96–3.63 Å, 0.0 μB", "binding_eV": {"r²SCAN": 1.78, "HSE06": 1.74}}, "−3": {"r²SCAN at the core": "changes the other dislocation's bonds, probably by passing carriers to it", "r²SCAN in the perfect crystal": "leaves electrons in a band"}}, "charge_levels": {"about": "Transitions between the charges that count, in eV above the perfect crystal's valence edge, so with no shallow, hydrogen-like ones. HSE06 has only the charges that r²SCAN makes stable, or nearly so, in or near its gap, at the core or in the crystal. The core's are given only within the window in which the clean core stays neutral, as judged by the clean array's bands and by opening or forming a bond to trap two carriers, with like trials of one. Here it's narrowed by a deeper trap, which separate runs found by relaxing a guest's charged form without the guest.", "r²SCAN": {"crystal's_gap": 1.8, "in_the_perfect_crystal": {"+1/−1": 1.64}, "window": [0.12, 1.45], "at_the_core": {"+1/−1": 0.9}, "binding_eV_with_the_Fermi_level_at_the_window's_ends": [0.28, 1.39]}, "HSE06": {"crystal's_gap": 2.24, "in_the_perfect_crystal": {"+1/−1": 1.95}, "window": [0.3, 1.84], "at_the_core": {"+1/−1": 1.22}, "binding_eV_with_the_Fermi_level_at_the_window's_ends": [0.27, 1.52]}}, "by_place": {"about": "r²SCAN's binding at each unlike place that it relaxed, with the charge +1 there and in the perfect crystal.", "columns": ["x from the core's middle (Å)", "y", "the clean site's volume (% over the crystal's)", "nearest atoms", "binding (eV)"], "rows": [[2.9, 0.1, 0.4, "4 Te at 2.79–2.92 Å", 0.28], [0.6, -3.3, 1.4, "4 Te at 2.77–2.84 Å", 0.17], [-0.8, 0.3, 12.7, "4 Te at 2.71–2.99 Å", 0.04], [10.6, -10.4, 0.2, "4 Te at 2.80 Å", 0.01, "between the dislocations"], [-2.3, 3.8, -1.7, "4 Te at 2.79–2.83 Å", -0.05], [-1.1, 0.4, 12.7, "1 Zn + 3 Te at 2.76–2.95 Å", -0.4]]}, "structures_in_r²SCAN": {"about": "Of the main states. Atoms are given in Å from the guest, with z along the line, and at the core y normal to {111}. The crystal's nearest neighbours are 2.65 Å apart. A Löwdin charge depends on its basis, and suits only a comparison of the two places.", "clean_core": {"period_ang": 4.32, "in_8.65_ang_of_line": {"rings_of_3_4_5_or_7_atoms": {}, "atoms_without_their_four_usual_neighbours": {"Te bonded to 3 Zn": 2, "Zn bonded to 3 Te": 2}}, "shortest_and_longest_bonds_ang": {"Zn–Te": [2.5, 2.8]}, "least_and_greatest_bond_angle_deg": [86, 134]}, "at_the_core": {"ang_from_the_core's_middle": 2.9, "clean_site's_Voronoi_volume_percent_over_the_crystal's": 0.4, "clean_site's_neighbours": {"Te": 4}, "electron's_potential_energy_at_the_clean_site_over_the_far_atoms'_eV": 0.14, "nearest_atoms": "4 Te at 2.79–2.92 Å", "ang_off_its_site": 0.03, "host_atoms_that_moved_over_0.3_bonds": 0, "Lowdin_charge_e": 0.16, "moment_added_to_the_cell_muB": 0.0, "charge_correction_eV": 0.06, "atoms": ["In 0.00 0.00 0.00", "Te 1.47 -0.95 2.17", "Te -2.28 -0.88 -1.34", "Te -0.11 2.75 0.80", "Te 1.44 -0.90 -2.38", "Te -2.14 -0.81 3.06", "Zn -1.38 3.63 -1.31", "Zn 1.44 -3.57 1.62", "Zn -4.19 0.40 -0.29", "Zn -2.33 -3.51 -0.98", "Zn 2.44 3.58 0.53", "Zn -0.01 0.02 -4.41", "Te -0.12 2.63 -3.55", "Zn 3.90 0.07 2.13", "Zn -0.10 0.03 4.46", "Zn 3.89 0.07 -2.20", "Te -1.06 -4.37 1.21", "Zn 1.42 -3.56 -2.71"]}, "in_the_perfect_crystal": {"nearest_atoms": "4 Te at 2.80 Å", "ang_off_its_site": 0.0, "host_atoms_that_moved_over_0.3_bonds": 0, "Lowdin_charge_e": 0.15, "moment_added_to_the_cell_muB": 0.0, "charge_correction_eV": 0.06, "atoms": ["In 0.00 0.00 0.00", "Te -2.64 -0.93 0.00", "Te 1.32 -0.93 2.28", "Te 0.00 2.80 0.00", "Te 1.32 -0.93 -2.28", "Zn -0.03 0.02 4.39", "Zn -0.03 0.02 -4.39", "Zn -1.29 3.57 -2.22", "Zn -3.80 0.02 2.22", "Zn -1.29 3.57 2.22", "Zn -3.80 0.02 -2.23", "Zn 3.83 0.02 -2.17", "Zn 3.83 0.02 2.17", "Zn -2.51 -3.62 0.00", "Zn 1.26 -3.62 2.17", "Zn 1.26 -3.62 -2.17", "Zn 2.58 3.57 0.00"]}}, "run_times": ["r²SCAN relaxation of the host alone in the dipole's cell, with a search for lower electronic states, in our DFT code (576 atoms): 56 s on one H100.", "a search of a defect's sites and shapes, with the learned potential PET-MAD, 2 runs (576 atoms): 149 to 304 s each on 16 vCPUs (AMD EPYC 9755, Intel Xeon).", "r²SCAN relaxation of the defect in the dipole's cell, with a search for lower electronic states, in our DFT code, 20 runs (576 atoms): 55 to 125 s each on one H100.", "relaxations with a learned potential, and not DFT, 8 runs (576 atoms): 4 to 14 s each on one shared H100.", "r²SCAN relaxation of the host after the guest has left, in the dipole's cell, with a search for lower electronic states, in our DFT code, 4 runs (576 atoms): 64 to 74 s each on one H100.", "HSE06 single point of the defect in the dipole's cell, with a search for lower electronic states, in our DFT code, 3 runs (576 atoms): 124 to 135 s each on one H100.", "HSE06 single point of the host alone in the dipole's cell, with a search for lower electronic states, in our DFT code (576 atoms): 124 s on one H100.", "r²SCAN relaxation of carriers that the clean core traps, in the dipole's cell, with a search for lower electronic states, in our DFT code, 8 runs (576 atoms): 65 to 171 s each on one H100.", "HSE06 single point of carriers that the clean core traps, in the dipole's cell, with a search for lower electronic states, in our DFT code (576 atoms): 128 s on one H100.", "dielectric-dependent r²SCAN hybrid single point of the defect in the dipole's cell, with a search for lower electronic states, in our DFT code (576 atoms): 180 s on one H100.", "dielectric-dependent r²SCAN hybrid single point of the host alone in the dipole's cell, with a search for lower electronic states, in our DFT code (576 atoms): 191 s on one H100.", "r²SCAN relaxation of the host alone in the perfect supercell, with a search for lower electronic states, in our DFT code (576 atoms): 49 s on one H100.", "r²SCAN relaxation of the defect in the perfect supercell, with a search for lower electronic states, in our DFT code, 9 runs (576 atoms): 55 to 159 s each on one H100.", "HSE06 single point of the defect in the perfect supercell, with a search for lower electronic states, in our DFT code, 3 runs (576 atoms): 135 to 144 s each on one H100.", "HSE06 single point of the host alone in the perfect supercell, with a search for lower electronic states, in our DFT code (576 atoms): 127 s on one H100.", "dielectric-dependent r²SCAN hybrid single point of the defect in the perfect supercell, with a search for lower electronic states, in our DFT code (576 atoms): 189 s on one H100.", "dielectric-dependent r²SCAN hybrid single point of the host alone in the perfect supercell, with a search for lower electronic states, in our DFT code (576 atoms): 191 s on one H100."]}